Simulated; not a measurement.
{"formula": "Co2Ni8Pd", "space_group": "C2/m", "property": "band gap", "method": {"name": "HSE06, without phonons or spin–orbit coupling", "program": "dft", "known_error": "In our tests HSE06 closed several narrow gaps, of up to 0.3 eV, and an optical one of 0.75 eV. A zero can also be false where the real crystal has a lower symmetry."}, "notes": ["The remaining notes are on the crystal's structure and ground state.", "r²SCAN puts the magnetic metals Cr, Fe and Co too low in energy beside many of their compounds, so one that has been made can seem unstable, most of all where that element is among its competing phases.", "r²SCAN can give a metal moments that are too large, or that the real one lacks, and can choose the wrong order."], "values": {"band_gap_eV": 0.0}, "structure": {"cell": {"a": 12.785, "b": 3.51, "c": 5.566, "beta": 104.73}, "sites": [["Co", "4i", 0.271, 0, 0.3674], ["Ni", "4i", 0.0927, 0, 0.461], ["Ni", "4i", 0.1851, 0, 0.9079], ["Ni", "4i", 0.359, 0, 0.809], ["Ni", "4i", 0.4504, 0, 0.2815], ["Pd", "2a", 0, 0, 0]], "relaxed_in": "r²SCAN", "starting_structure": "a calculated one from the Alexandria database"}, "ground_state": {"method": "r²SCAN", "program": "dft", "energy_above_hull_meV_per_atom": 26, "band_gap_eV": 0.0, "magnetic_order": "ferromagnetic"}, "notes_on_the_results": {"notes": ["Neither spin has a gap at the Fermi level in HSE06."]}, "run_times": {"this_property": ["HSE06 single point with band energies (11 atoms, 135 k-points, bands at 16 k-points, spin-polarised): 1.9 min on 16 vCPUs (AMD EPYC).", "HSE06 single point (11 atoms, 135 k-points, spin-polarised): 68 s on 16 vCPUs (AMD EPYC).", "Together these used 48 vCPU-minutes."]}}